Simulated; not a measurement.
{"formula": "Cs2SrCdSb2", "space_group": "Pmc2_1", "property": "band gap", "method": {"name": "HSE06, without phonons or spin–orbit coupling, but for the values that name the coupling", "program": "dft", "known_error": "In our tests on 27 semiconductors to which it gave under 1 eV, HSE06 missed the measured gap by 0.2 eV on average."}, "notes": ["The change that spin–orbit coupling makes to the gap is from HSE06 made self-consistent with it.", "In our tests on 16 gaps under 4 eV, HSE06 with the coupling was 0.2 eV narrower than measured on average, and it can be 1 eV narrower in an ionic crystal."], "structure": {"cell": {"a": 5.084, "b": 10.579, "c": 8.264}, "sites": [["Cs", "2a", 0, 0.1597, 0], ["Cs", "2b", 0.5, 0.075, 0.3123], ["Sr", "2a", 0, 0.4639, 0.3233], ["Cd", "2b", 0.5, 0.3366, 0.6733], ["Sb", "2a", 0, 0.2138, 0.5735], ["Sb", "2b", 0.5, 0.3997, 0.0405]], "relaxed_in": "r²SCAN+rVV10", "starting_structure": "a calculated one, made by putting other elements into a structure from the Materials Project or the Crystallography Open Database and relaxing it with the learned potential PET-OMat"}, "values": {"band_gap_eV": 0.93, "gap_type": "direct", "valence_top_at": "Γ", "conduction_bottom_at": "Γ", "least_direct_gap_eV": 0.93, "band_gap_with_spin_orbit_eV": 0.77, "least_direct_gap_with_spin_orbit_eV": 0.77}, "ground_state": {"method": "r²SCAN+rVV10", "program": "dft", "energy_above_hull_meV_per_atom": 1, "band_gap_eV": 0.73, "band_gap_with_spin_orbit_eV": 0.59, "magnetic_order": "none"}, "run_times": {"this_property": ["HSE06 single point (12 atoms, 32 k-points): 18 s on 32 vCPUs (Intel Xeon).", "HSE06 single point (12 atoms, 8 k-points): 29 s on 16 vCPUs (Intel Xeon).", "HSE06+SOC single point (12 atoms, 8 k-points): 71 s on 16 vCPUs (Intel Xeon).", "Together these used 36 vCPU-minutes."]}}